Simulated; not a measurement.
{"formula": "MnS", "space_group": "Amm2", "property": "orbital make-up of the electronic states", "method": {"name": "r²SCAN, with Löwdin's projections of the states", "program": "our DFT code", "known_error": "In our tests on 61 crystals, our DFT code and VASP agreed within 0.05 eV on a centre and 1 point on a share nine times in ten, but another choice of orbitals often changes a share by 10 to 60% of itself, and typically moves a centre by 0.1 eV, or by 0.3 for an early metal's d and 0.7 for a metal's p."}, "notes": ["Our DFT code projects the states on free atoms' orbitals, made orthogonal by Löwdin's method, and our own script averages over energy, so counts and shares are approximate.", "A shell's centre is the mean energy of the middle 80% of its filled states, over all its element's atoms, and its marks are the means around their 10% and 90% points. Its count includes its share of the bonds, so a formally empty shell has one too.", "Energies are from the valence-band top, and states are counted down to −12 eV, or −17 for S 3p. A shell may have gaps between its marks, so its centre is a mean and needn't be a level. Weight in a distant band can pull a mark far out, and the centre too.", "The shares of the highest filled and the lowest empty state are means over any states that are degenerate with them. Those within 0.3 eV can differ, since a flatter band nearby can outweigh that state.", "The rest of the states lies in shells that aren't named, such as most elements' outer s, or in no orbital, as between the atoms. Most metals' empty p shells aren't projected on, so their neighbours' counts and shares take in part of that weight.", "The remaining notes are on the crystal's structure and ground state.", "The competing phase MnS in space group F-43m has its ions in tetrahedra, and isn't the usual form, which is rock salt.", "r²SCAN can choose the wrong magnetic order, or give one to a crystal that really has none."], "caution": "The crystal's structure or ground state is in some doubt; see the notes after the results.", "values": {"filled_shells": {"Mn 3d": {"electrons_per_atom": 5.4, "centre_eV": -3.02, "lower_mark_eV": -4.7, "upper_mark_eV": -1.2}, "S 3p": {"electrons_per_atom": 5.0, "centre_eV": -3.47, "lower_mark_eV": -5.5, "upper_mark_eV": -1.0}}, "shares_within_0.3_eV_of_the_valence_band_top_percent": {"S 3p": 53, "Mn 3d": 43, "the rest": 4}, "shares_within_0.3_eV_of_the_conduction_band_bottom_percent": {"Mn 3d": 78, "S 3p": 4, "the rest": 18}, "shares_of_the_highest_filled_state_percent": {"S 3p": 55, "Mn 3d": 43, "the rest": 2}, "shares_of_the_lowest_empty_state_percent": {"Mn 3d": 76, "S 3p": 3, "the rest": 21}}, "structure": {"cell": {"a": 3.599, "b": 11.066, "c": 6.375}, "sites": [["Mn", "2a", 0, 0, 0], ["Mn", "4e", 0.5, 0.2079, 0.1141], ["S", "2b", 0.5, 0, 0.2449], ["S", "4d", 0, 0.191, 0.8377]], "relaxed_in": "r²SCAN", "starting_structure": "a calculated one from the Alexandria database"}, "ground_state": {"method": "r²SCAN", "program": "our DFT code", "energy_above_hull_meV_per_atom": 140, "magnetic_order": "antiferromagnetic"}, "notes_on_the_results": {"notes": ["The remaining notes are on the crystal's structure and ground state.", "The crystal lies 140 meV per atom above another structure of this formula, a measured one (COD 9008854) in space group F-43m.", "Another structure of this formula, a measured one (COD 9008675) in space group Fm-3m, lies 96 meV per atom below the crystal.", "In rougher runs, whose k-points may differ, another magnetic order lies only 0.7 meV per Mn above the one that is given, and has a gap in r²SCAN that is about 0.3 eV narrower.", "Without a U, the gap in r²SCAN of a compound with moments on an open d shell can be several times too narrow."]}, "run_times": {"this_property": ["Our DFT code, r²SCAN single point with density of states (12 atoms, 84 k-points, 720-point k-mesh for the density of states, spin-polarised): 66 s on 16 vCPUs (Intel Xeon)."]}}